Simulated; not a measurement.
{"formula": "RbNa2TmF6", "space_group": "R3", "property": "point defect", "of": {"defect": "Na on Rb's site"}, "method": {"name": "r²SCAN supercell at one k-point, searched from several starting structures in PBEsol, corrected for its size, and set against HSE06's band edges", "program": "VASP 6.6.1, with our DFT code for the band edges and the permittivity, and pydefect 0.10.1 for the correction"}, "notes": ["Charges from +2 to −2 were calculated, in a supercell of 60 atoms whose images lie 10.5 Å apart. There, at one mean-value k-point, away from Γ, VASP relaxed 17 defect structures with PBEsol, and then, with r²SCAN, the best at each charge that the defect held. A relaxation stops, often at its first step in the second functional, once it is predicted to gain under 4 meV more in the first or 8 meV in the second, and that gain is counted. One that runs out of steps may have up to 50 meV left. The size correction (after Kumagai and Oba) uses a static permittivity of 4.9 to 5.9 by axis.", "An electron that might trap itself beside it wasn't sought. Only the nearest neighbours are listed, so longer bonds may be left out.", "The remaining notes are on the crystal's structure and ground state.", "Tm is calculated as trivalent, with its 4f electrons held in the core, so their moment and levels are left out. Its PAW file is pslibrary's, regenerated with an added f projector that was set by agreement with VASP.", "Tm's empty 4f level may really lie below the conduction band, and narrow the gap.", "The gap in r²SCAN is usually too narrow, unless a real 4f level lies inside it."], "caution": "Some of these results are doubtful; see the notes after them.", "values": {"stable_charges": null, "transition_levels": null, "formation_energy_with_fermi_level_at_valence_band_top_eV": null, "formation_energy_with_fermi_level_in_mid_gap_eV": null}, "structure": {"cell": {"a": 5.939, "c": 15.835}, "sites": [["Rb", "3a", 0, 0, 0], ["Na", "3a", 0, 0, 0.2176], ["Na", "3a", 0, 0, 0.7309], ["Tm", "3a", 0, 0, 0.5267], ["F", "9b", 0.0112, 0.3436, 0.1335], ["F", "9b", 0.1182, 0.7482, 0.2845]], "relaxed_in": "r²SCAN", "starting_structure": "a calculated one from the Alexandria database"}, "ground_state": {"method": "r²SCAN", "program": "our DFT code", "energy_above_hull_meV_per_atom": 58, "magnetic_order_without_4f_moments": "none"}, "notes_on_the_results": {"notes": ["The band edges are HSE06's, by our DFT code, 8.5 eV apart. Aligned by the mean electrostatic potential, HSE06's valence-band top lies 1.05 eV below r²SCAN's, and its conduction-band bottom 0.28 eV above r²SCAN's, whose gap is 7.19 eV with the supercell's settings. The 4f electrons of Tm are held in the core, so any band edge, level or trapping that they would bring is left out. Unless it is said below, a deep level stays put while those edges move, so its depth changes by that edge's shift.", "The defect's levels aren't settled, since at a charge of +2 a run didn't finish or didn't settle.", "The study goes on without counting those runs of the defect, so none of the numbers below is settled. That leaves no calculated state at a charge of +2, though one there may be stable. It may lie far lower, so any formation energy below may be far too high, and any charge beyond those that were calculated is a guess. As the Fermi level rises through the gap, the defect's charge goes from +1 to 0. (+1/0) lies 2.26 eV above the valence-band top and 6.27 eV below the conduction-band bottom: its hole traps itself on a pair of F that were 2.70 Å apart. That comes from the closed shell's own orbital, counted from the band edge, which avoids the self-interaction that spreads such a carrier. This level moves with that edge, so HSE06's shift is no part of its depth. This study doesn't try the perfect crystal, which may trap a hole as deeply by itself.", "At a charge of 0, it has 6 F at 2.33 to 2.83 Å, where Rb had 6 F at 2.69 to 2.92 Å. At a charge of +1 the defect has the trapped hole. It is shared by two F, which close from 2.70 to 1.99 Å and hold 58% and 40% of its orbital.", "Formation energy, not settled: 0.23 eV with the Fermi level in mid-gap (−2.03 eV at the valence-band top and 0.23 eV at the conduction-band bottom), under the conditions of growth that favour the defect most, with chemical potentials, counted from the elements at 0 K, of 0.00 eV for Na and −0.08 eV for Rb, in equilibrium with solid NaF from the Materials Project, solid NaTmF₄ (structure by analogy) and solid Rb₂NaTmF₆ (structure by analogy). Where the energy is below zero, the defect would form until it had moved the Fermi level. These energies put the crystal 58 meV per atom above its competing phases of other formulas, so it is taken as level with them, which narrows the chemical potentials' range or fixes them.", "At a charge of +1 the defect can capture an electron from the conduction-band bottom, which frees 6.27 eV. Its luminescence isn't settled, since its levels aren't, so these numbers are only for information. The atoms then move, by 5.6 amu^½ Å in mass-weighted distance, and give 2.78 eV to phonons, so the emission peaks at 3.49 eV. Of that relaxation, 0.60 eV is the correction for the cell's size, mostly for the ions' polarisation beyond it. The motion and its forces are only those within the cell. By the forces that set off that motion, the phonons' mean energy is 48 meV, and so the Huang–Rhys factor is 58. That makes the band 0.86 eV wide at half its height in the cold, and 1.01 eV at 300 K. The two states' parabolas cross 1.1 eV up, which is the classical barrier to capture without light. Any error in HSE06's gap passes into these energies.", "At a charge of +2 and −2 at least one starting structure didn't settle, or rearranged the whole cell, and is left out."], "on_the_method": {"known_error": "This sort of defect wasn't checked systematically, but donors' levels deeper than 0.1 eV were 0.4 eV from measured ones on average, and anion vacancies' 0.6 eV; formation energies were 0.5 eV off for Schottky and Frenkel pairs, nearly all in halides, and a like calculation of neutral oxygen vacancies was 0.8 eV off."}}, "run_times": {"this_property": ["Our DFT code, r²SCAN single point (10 atoms, 4×4×4 k-mesh): 9 s on 4 vCPUs (Intel Xeon).", "Our DFT code, HSE06 single point with band energies (10 atoms, 50 k-points, bands at 1 k-point): 34 s on 16 vCPUs (Intel Xeon).", "Our DFT code, r²SCAN single point with band energies (10 atoms, 5×5×5 k-mesh, bands at 4 k-points): 14 s on 4 vCPUs (Intel Xeon).", "Our DFT code, r²SCAN DFPT Γ-point phonons, permittivity and Born charges with their ground state (10 atoms, 4×4×4 k-mesh): 2.7 min on 16 vCPUs (Intel Xeon).", "pydefect, finite-size charge corrections, 25 runs: 2 to 3 s each on 4 vCPUs (Intel Xeon), summing to 55 s.", "Its runs, timed or not, include those on the perfect crystal, and any on an element, but not those behind its hull of competing phases."]}}